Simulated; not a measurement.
{"formula": "La4GeSb", "space_group": "P2_1/m", "property": "altermagnetism and spin splitting", "method": {"name": "r²SCAN", "program": "dft", "known_error": "Its classing of a given order agreed with a second analysis for all 137 antiferromagnets in our tests, so it is as sure as the calculated order and structure."}, "notes": ["The values leave out spin–orbit coupling."], "caution": "The crystal's structure or ground state is in some doubt; see the notes after the results.", "values": {"is_altermagnet": false, "largest_spin_moment_within_a_sphere_μB": 0.18}, "structure": {"cell": {"a": 7.1, "b": 6.565, "c": 8.989, "beta": 108.5}, "sites": [["La", "2e", 0.0758, 0.25, 0.3903], ["La", "2e", 0.1067, 0.25, 0.907], ["La", "4f", 0.5016, 0.5009, 0.7139], ["Ge", "2e", 0.7935, 0.25, 0.58], ["Sb", "2e", 0.726, 0.25, 0.0523]], "relaxed_in": "r²SCAN", "starting_structure": "a calculated one from the Alexandria database"}, "ground_state": {"method": "r²SCAN", "program": "dft", "energy_above_hull_meV_per_atom": 72, "magnetic_order": "antiferromagnetic", "kind_of_order_is_decided_in_this_method": false}, "notes_on_the_results": {"notes": ["In the calculated order, spins are parallel out to 3.29 Å, and opposed in all of the La3–La3 pairs at 3.84 Å and in none of the La2–La3 pairs at 4.00 Å. An element's sites are numbered as they come in the structure. The real crystal's pattern can be another.", "It isn't an altermagnet, since a translation takes one spin's atoms to the other's, which makes the two spins' bands the same at every k-point. None of the orders that were searched is one.", "The remaining notes are on the crystal's structure and ground state.", "The magnetic order is undecided, since the lowest states are too close to rank with confidence. DFT often gives a metal weak moments that the real one lacks, so this one's may not be real."]}}